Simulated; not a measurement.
{"formula": "FeNiSi2", "space_group": "Cm", "property": "magnetic ground state among collinear orders", "method": {"name": "r²SCAN", "program": "dft", "known_error": "On metals of V to Ni other than oxides and halides in our tests, it told rightly whether a magnet has a net moment or is an antiferromagnet in 82 of 96, made strong magnets' net moments 14% too large on average, and gave moments to 13 of 22 that have no magnetic order. Its competing phases and elements may have used any of our builds. Put on one zero, their energies agreed within 0.13 meV per atom in nine of ten, but about one magnetic run in fifty ended in another state."}, "notes": ["The moments are spins alone, and a site's is that within a sphere whose radius is about 0.4 of its atom's shortest bond.", "r²SCAN puts the magnetic metals Cr, Fe and Co too low in energy beside many of their compounds, so one that has been made can seem unstable, most of all where that element is among its competing phases.", "Plain r²SCAN's moments in the antiferromagnetic metals that we tested were about right where the measured ones are large, but 1 to 2 μB too high where those are about 2 μB or less. Plain r²SCAN also gives moments, small or large, to many metals that have no magnetic order."], "caution": "Some of these results are doubtful; see the notes after them.", "values": {"magnetic_order": "antiferromagnetic", "kind_of_order_is_decided_in_this_method": true, "net_moment_μB_per_formula_unit": 0.0, "site_moments_μB": {"Fe": [0.76, -0.76], "Ni": [0.06, -0.06]}, "list_of_orders": [{"order": "spins opposed in none of the Fe–Fe pairs at 2.82 Å, all at 3.89 Å and none at 4.31 Å", "energy_meV_per_magnetic_atom": -20}, {"order": "the ground state's order (spins opposed in none of the Fe–Fe pairs at 2.82 Å, none at 3.89 Å and all at 4.31 Å)", "energy_meV_per_magnetic_atom": -19.9}, {"order": "spins opposed in none of the Fe–Fe pairs at 2.82 Å, all at 3.89 Å and half at 4.31 Å", "energy_meV_per_magnetic_atom": -17.8}, {"order": "spins opposed in none of the Fe–Fe pairs at 2.82 Å, half at 3.89 Å and all at 4.31 Å", "energy_meV_per_magnetic_atom": -16.4}, {"order": "parallel spins (0.5 μB on Fe)", "energy_meV_per_magnetic_atom": 0}, {"order": "spins opposed in all of the Fe–Fe pairs at 2.82 Å, all at 3.89 Å and half at 4.31 Å", "energy_meV_per_magnetic_atom": 20}]}, "structure": {"cell": {"a": 8.138, "b": 2.843, "c": 3.892, "beta": 105.24}, "sites": [["Fe", "2a", 0, 0, 0], ["Ni", "2a", 0.2318, 0, 0.6139], ["Si", "2a", 0.4929, 0, 0.4834], ["Si", "2a", 0.7337, 0, 0.1173]], "relaxed_in": "r²SCAN", "starting_structure": "a calculated one from the Alexandria database"}, "ground_state": {"method": "r²SCAN", "program": "dft", "energy_above_hull_meV_per_atom": 71}, "notes_on_the_results": {"notes": ["By their coarse meshes of k-points, the list's energies can be several meV off.", "The crystal lies 71 meV per atom above another structure of this formula, one from our own calculations in space group R3.", "Spins are parallel out to 3.89 Å, and opposed in all of the Fe–Fe pairs at 4.31 Å and in none at 4.82 Å. The spins form alternating (100) layers, 3.9 Å apart.", "This is the lowest state found from 17 collinear starts. The list's distances and energies, per Fe, are from rougher runs with fewer k-points, on the structure relaxed from parallel spins. With the two compared states relaxed and with the full k-points, this state lies 24 meV per Fe below parallel spins. The order that is lowest in the list has no final run to set against this one, so the pattern of the opposed spins is in doubt. The list leaves out further states, from −13.8 up."]}}